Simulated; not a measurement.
{"formula": "CdIn2Cl4", "space_group": "Pbam", "property": "refractive index and optical absorption", "method": {"name": "r²SCAN+rVV10 by independent particles, moved to HSE06's gap, without excitons, local fields, phonons or spin–orbit coupling", "program": "dft", "known_error": "In our tests on 54 crystals with direct gaps over 1.2 eV, it missed the refractive index measured below the gap by 3% on average, while Abbe numbers were about a quarter too high, and absorption near the edge was often only half the measured."}, "notes": ["The onsets share the error of HSE06's gap. In our tests on 31 oxides and halides of Zn, Cd, Ga, In, Ge, Sn or Sb, HSE06's gap was nearly always narrower than the measured one, by 0.55 eV on average.", "Coordinates of k are in the reciprocal axes of the conventional cell.", "The remaining notes are on the crystal's structure and ground state.", "The gap of a halide in r²SCAN+rVV10 is typically 25 to 35% too narrow, by our tests."], "values": {"refractive_index_at_long_wavelengths": 2.15, "electronic_permittivity": 4.63, "refractive_index_at_589_nm": 2.3, "refractive_index_at_589_nm_by_polarisation": {"along a": 2.25, "along b": 2.25, "along c": 2.41}, "birefringence_at_long_wavelengths": 0.055, "birefringence_at_589_nm": 0.161, "abbe_number": null, "onset_of_direct_absorption_at_1_per_μm_eV": 2.54, "onset_above_band_gap_eV": 0.34, "onset_of_direct_absorption_at_10_per_μm_eV": 3.8, "direct_absorption_at_589_nm_per_μm": 0, "efficiency_of_an_ideal_solar_cell_0.5_μm_thick_by_direct_absorption_percent": 10.3}, "structure": {"cell": {"a": 8.557, "b": 11.521, "c": 3.92}, "sites": [["Cd", "2a", 0, 0, 0], ["In", "4h", 0.0739, 0.3289, 0.5], ["Cl", "4g", 0.1454, 0.8029, 0], ["Cl", "4h", 0.1778, 0.0817, 0.5]], "relaxed_in": "r²SCAN+rVV10", "starting_structure": "a calculated one from the Alexandria database"}, "ground_state": {"method": "r²SCAN+rVV10", "program": "dft", "energy_above_hull_meV_per_atom": 10, "magnetic_order": "none"}, "notes_on_the_results": {"notes": ["Every transition is moved up by 0.42 eV, which makes the least direct gap 2.20 eV, as in HSE06. That is also its band gap.", "The transition across r²SCAN+rVV10's least direct gap, at the zone-boundary point k = (0, 0, 0.5), is forbidden or nearly so: its Kane energy 2|p|²/m is under 0.01 eV. The first transition at that point whose mean Kane energy is 1 eV or more lies 0.33 eV higher.", "Direct absorption that is under 1 per μm, but can still matter in a thick piece, begins at the least direct gap of 2.20 eV.", "Some polarisation reaches 1 per μm at 2.52 eV, and at 3.44 eV all of them do, a spread of 0.92 eV. By axis, it is first reached at 3.13 eV along a, 3.44 eV along b and 2.52 eV along c.", "Up to 9 eV, the mean ε₂, smoothed by 0.1 eV, has peaks of 1.2 at 3.0 eV, 5.0 at 4.3 eV, 5.3 at 5.1 eV and 5.3 at 6.5 eV.", "The mean index rises by 0.2361 from 656 to 486 nm, for an Abbe number of 5.5, which doesn't count, since the crystal absorbs at or near those wavelengths.", "Sunlight (AM1.5G) offers 10.6 mA/cm² above the band gap of 2.20 eV, of which a film 500 nm thick on a mirror, with no reflection at its front, absorbs 5.9. With only the radiative loss of a perfect absorber with that gap, a film's efficiency would be 10.3%."]}, "run_times": {"this_property": ["HSE06 single point with band energies (14 atoms, 30 k-points, bands at 3 k-points): 27 s on 16 vCPUs (Intel Xeon).", "r²SCAN+rVV10 single point with independent-particle optics (14 atoms, 48 k-points, 24-point k-mesh for the optics, 143 bands, k·p interpolation between the k-points): 2.2 min on 4 vCPUs (Intel Xeon).", "r²SCAN+rVV10 single point with independent-particle optics (14 atoms, 48 k-points, 1 k-point for the optics, 26 empty bands): 54 s on 4 vCPUs (Intel Xeon).", "Together these used 20 vCPU-minutes."]}}